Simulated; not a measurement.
{"formula": "CsRbAuCl", "space_group": "R3m", "property": "Mössbauer parameters", "of": {"nucleus": "197Au"}, "method": {"name": "r²SCAN+rVV10", "program": "dft", "known_error": "Those of linear gold(I) were 11 to 38% too small, and those of square-planar gold(III) up to 1.9 mm/s off, most of all where the measured one is near zero."}, "notes": ["Spin–orbit coupling is left out, which can move the gradients at and beside Au. In our tests it moved some heavy elements' by next to nothing, and Bi's in Bi₂Se₃ by over half.", "The line was fitted to shifts from −1.47 to +2.45 mm/s, so one outside that range may be further off.", "The remaining notes are on the crystal's structure and ground state.", "In our tests on compounds of Rh, Ir, Pd, Pt or Au with oxygen or a halogen, the gap in r²SCAN+rVV10 was typically 30 to 50% narrower than HSE06's, which may itself be too wide."], "structure": {"cell": {"a": 4.799, "c": 24.282}, "sites": [["Cs", "3a", 0, 0, 0], ["Rb", "3a", 0, 0, 0.4914], ["Au", "3a", 0, 0, 0.2424], ["Cl", "3a", 0, 0, 0.7514]], "relaxed_in": "r²SCAN+rVV10", "starting_structure": "a calculated one from the Alexandria database"}, "values": {"sites": {"Au": {"isomer_shift_mm_per_s": null, "quadrupole_splitting_mm_per_s": 0.2, "Vzz_1e21_V_per_m2": 1.85, "asymmetry": 0, "Vzz_axis": "along c"}}}, "ground_state": {"method": "r²SCAN+rVV10", "program": "dft", "energy_above_hull_meV_per_atom": 73, "magnetic_order": "none"}, "notes_on_the_results": {"notes": ["The parameters are for atoms at rest. Velocities are for the γ ray of 77.3 keV. The splitting has the sign of eQVzz, for the ground level's tabulated quadrupole moment Q of +547 mb (Stone, IAEA, INDC(NDS)-0833, 2021).", "At Au the isomer shift comes out as +8.77 mm/s.", "By Löwdin's projections in the DFT code, Au's d orbitals hold 9.89 electrons, and dxy + dx²−y² − (dxz + dyz)/2 − dz² is 0.00, with z along the axis of Vzz. These counts move charge from anions to cations, so they compare only between sites with like neighbours, and to about 0.03 electron. A positive imbalance makes Vzz more positive, but uneven p orbitals, which aren't counted, often outweigh it.", "The isomer shift is against a source in Pt, from the density at the nucleus by a straight line that is fitted to the measured shifts of 12 sites. It misses those by nearly a fifth of their range, so the shift isn't given as a value."]}, "run_times": {"this_property": ["r²SCAN+rVV10 single point with electric field gradients (4 atoms, 256 k-points): 11 s on 4 vCPUs (Intel Xeon).", "r²SCAN+rVV10 single point (4 atoms, 256 k-points): 21 s on 4 vCPUs (Intel Xeon).", "Together these used 2.1 vCPU-minutes."]}}